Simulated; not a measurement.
{"film": "amorphous In–Ga–Zn oxide (In:Ga:Zn = 1:3:6)", "defect": "an oxygen vacancy", "method": "Plane-wave PAW DFT in VASP 6.6.1, with the potentials In_d, Ga_d_GW, Zn, O and H, at 450 eV, in a periodic amorphous cell of about 72 metal atoms, made self-consistent at the one k-point (¼, ¼, ¼). Each run begins with a rough one in PBEsol, which in a charged cell gives a BRMIX warning, as it starts from neutral atoms. Every run is a single point at a structure that r²SCAN relaxed in our DFT code, in a cell that a learned potential had quenched. A defect's structure is a minimum from a search about one site. It needn't be the lowest there, nor its charge the stable one. The cell has one defect for about 100 O, and a uniform background cancels any charge. Its O are matched to the perfect film's by the least movement, which also names any vacant site, and a distance from the defect is from the nearest of that site and its H. r²SCAN and LAK are meta-GGAs, and HSE06 is a screened hybrid. A shift is a core electron's binding energy, as XPS sees it, less its element's mean in the perfect cell. An initial-state shift has no hole, and is that of the depth of r²SCAN's 1s level, for the metals too. A shift with the hole comes from the cost in total energy of taking an electron from one atom's O 1s, In 3d, Ga 2p or Zn 2p shell and out of the cell, while the valence electrons relax, without spin, and the atoms and the other core electrons are held. That cost less the 1s level's depth is set against its mean over eight O, or two atoms of that metal, drawn at random from the perfect cell, and the difference is added to the initial-state shift. A defect's cell is aligned with the perfect one on the levels of the half of the atoms that lie furthest from the defect. The atoms described are any hydroxyl's O, the nearest metal to any H on metal and, where electrons are trapped, the nearby metal or pair of metals whose spheres gain most s electrons in r²SCAN. Beside an H, those must also match the metals that hold the electrons in our DFT code. If that leaves no O or no metal, the most changed one is added, which is that within 4 Å whose 1s level the defect moves most, up or down. In, Ga and Zn count as bonded to O within 2.65, 2.35 and 2.5 Å, and to H within 2.45, 2.2 and 2.25, and H to O within 1.3.", "film's_making": "The film is modelled by 8 cubic, periodic and stoichiometric cells of 154 atoms, with no surface and no hydrogen of their own. A learned potential cooled each from a melt, at 10 K/ps from 1,900 to 700 K, at no pressure. r²SCAN relaxed the cells to zero pressure, though a cube keeps a shear stress of about 1 GPa, and aged them: it put a vacancy (neutral, and +2) or a proton at each O, or a hydride beside each metal atom, relaxed, undid that and relaxed again, and kept any form that was over 0.04 eV lower with no O–O or metal–metal bond. A wider search can still find lower ones. A sputtered or ALD film isn't made so, and its structure may differ.", "known_errors": "An initial-state shift can have the wrong sign beside a defect: in our first 450 or so defects, r²SCAN's hole added 0.4 to 1.0 eV at a hydroxyl, and took 0.3 to 1.0 eV from a metal with trapped electrons, 0.2 ± 0.1 from a hydride's metal and 0.1 ± 0.2 from an O beside a vacancy. Beside a charged defect that was alone, with no free carriers, the shifts would be roughly 0.2 eV higher for each positive charge and lower for each negative one, which can be 100% of them, and that isn't added. The few drawn atoms leave the zero of the shifts with a hole unsure by about 0.04 eV, or 8% of a shift of 0.5 eV. In five defects' cells, a cutoff of 600 eV or four k-points moved r²SCAN's shifts by at most 0.01 eV, or 2% of their mean size. Between gases, such shifts were within about 5% of those of PySCF with all electrons, though each metal had only two or three gases. No larger cell was tried, and no second code has repeated a film.", "lab_check": "Against hydroxyls' measured O 1s shifts in eight crystalline hydroxides and oxyhydroxides, r²SCAN's were 14% (0.16 eV) off on average, mostly too small, which passes our bar of 25%. LAK's and HSE06's were 12% off. In amorphous InGaZnO₄, ZnGa₂O₄ and ZnAl₂O₄, seven separations of O 1s from a metal's line, less the same in that metal's own oxide, were 92% (0.23 eV) off in r²SCAN, which misses that bar, though the sources themselves scatter by 0.1 to 0.3 eV. The shifts of metal–metal bonds in GaSe and InSe had the right sign and were 33% too small, but are too few for a test. No shift at a vacancy or a hydride was checked.", "series": "XPS shifts: oxygen vacancies in amorphous In–Ga–Zn oxide (In:Ga:Zn = 1:3:6)", "cell": {"name": "cell 8, site 103", "atoms_with_no_defect": "In7 Ga21 Zn42 O84", "side_Å": 12.48, "film's_density_g/cm³": 5.44}, "charge": "0", "metals_about_the_vacant_site_in_the_perfect_film": "Ga2Zn", "atoms_within_4_Å_of_the_defect_or_described_below,_by_their_numbers_in_this_cell,_xyz_in_Å": "the vacant site: 0.00 0.00 0.00; Ga 19: -0.55 -0.15 -1.36; Ga 16: -0.52 -1.32 0.77; Zn 40: 1.42 1.36 1.37; O 151: -0.31 1.76 1.87; O 77: 0.82 0.63 -2.41; O 115: 1.02 -2.10 1.41; O 133: -2.16 0.94 -1.72; O 102: -1.34 -1.01 2.40; O 82: -1.20 -1.53 -2.42; O 120: -1.54 -2.73 0.14; O 86: 2.00 2.46 -0.17; Ga 26: 2.18 1.71 -1.88; Zn 53: -2.16 2.35 1.33; O 129: 2.58 0.35 2.39; Ga 10: 2.69 -1.40 1.86; Zn 55: -1.58 2.81 -1.80; O 113: -1.39 3.54 -0.05", "atoms": [{"line": "O 1s of atom 151", "is": "the most changed O within 4 Å", "neighbours_(and_how_many_O_each_metal_has)": "Ga at 1.83 Å (4 O), Zn at 1.85 Å (3 O), Zn at 2.01 Å (4 O)", "from_the_defect_Å": 2.59, "in_the_perfect_film": "Ga at 1.80 Å (4 O), Zn at 1.89 Å (4 O), Zn at 1.95 Å (4 O)", "moved_from_there_Å": 0.39, "initial-state_shift_in_r²SCAN_eV": -0.03, "of_which_the_change_from_the_perfect_film_eV": 0.45, "shift_with_the_hole_eV": {"r²SCAN": 0.02, "LAK": 0.02, "HSE06": 0.02}}, {"line": "Ga 2p of atom 19", "is": "a metal with a share of the trapped electrons", "neighbours": "O at 1.86, 1.90 and 1.98 Å; nearest metal Ga at 2.43 Å", "from_the_defect_Å": 1.47, "in_the_perfect_film": "O at 1.82, 1.84, 1.84 and 1.89 Å; nearest metal Zn at 2.81 Å", "moved_from_there_Å": 0.42, "s_electrons_gained_in_r²SCAN": 0.11, "initial-state_shift_in_r²SCAN_eV": 0.32, "of_which_the_change_from_the_perfect_film_eV": 0.25, "shift_with_the_hole_eV": {"r²SCAN": -0.07, "LAK": -0.1, "HSE06": -0.1}}, {"line": "Ga 2p of atom 16", "is": "a metal with a share of the trapped electrons", "neighbours": "O at 1.84, 1.85 and 1.86 Å; nearest metal Ga at 2.43 Å", "from_the_defect_Å": 1.61, "in_the_perfect_film": "O at 1.81, 1.82, 1.83 and 1.83 Å; nearest metal Ga at 3.08 Å", "moved_from_there_Å": 0.25, "s_electrons_gained_in_r²SCAN": 0.07, "initial-state_shift_in_r²SCAN_eV": -0.2, "of_which_the_change_from_the_perfect_film_eV": 0.26, "shift_with_the_hole_eV": {"r²SCAN": -0.59, "LAK": -0.65, "HSE06": -0.64}}], "other_atoms_within_4_Å": {"columns": "the atom (and its neighbours), its distance from the defect in Å, its initial-state shift in r²SCAN, and the change in that from the perfect film, in eV", "rows": ["Zn 40 (3 O, was 4 O) 2.40 0.91 1.06", "O 77 (Ga2Zn) 2.63 0.56 0.18", "O 115 (Ga2Zn) 2.73 -0.12 0.07", "O 133 (GaZn3) 2.92 0.61 0.22", "O 102 (InGaZn) 2.93 -0.24 -0.04", "O 82 (InGa2Zn) 3.11 -0.32 -0.13", "O 120 (Ga2Zn) 3.14 -0.33 -0.26", "O 86 (Ga2Zn2) 3.18 1.40 0.25", "Ga 26 (4 O) 3.35 0.67 0.12", "Zn 53 (4 O) 3.46 0.13 0.35", "O 129 (GaZn2) 3.54 0.03 0.21", "Ga 10 (4 O) 3.55 -0.51 0.02", "Zn 55 (3 O, was 4 O) 3.70 0.65 0.49", "O 113 (Zn4) 3.80 0.59 0.42"]}, "initial-state_shifts_in_r²SCAN_of_the_cell's_83_O": {"mean_change_from_the_perfect_film_of_the_10_within_4_Å_eV": 0.14, "greatest_eV": {"here": 1.4, "at_the_same_sites_in_the_perfect_film": 1.15}, "number_over_+0.8_eV": {"here": 3, "at_the_same_sites_in_the_perfect_film": 1}}, "mean_seconds_for_one_hole_on_16_vCPUs,_with_the_last_two_starting_from_r²SCAN's_orbitals": {"the start in PBEsol": 217, "r²SCAN": 341, "LAK": 408, "HSE06": 2398}, "run_times": ["r²SCAN ground state, with core levels and field gradients, in VASP, 2 runs (153 to 154 atoms): 494 to 718 s each on 16 vCPUs (AMD EPYC).", "single points with a core hole in r²SCAN, then LAK, then HSE06, in VASP, 3 runs (153 atoms): 3,059 to 3,904 s each on 16 vCPUs (Intel Xeon).", "LAK ground state, with core levels and field gradients, in VASP (153 atoms): 682 s on 16 vCPUs (AMD EPYC).", "HSE06 ground state, with core levels and field gradients, in VASP (153 atoms): 2,186 s on 16 vCPUs (AMD EPYC)."]}